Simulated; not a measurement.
{"formula": "AgVO2(SeO3)", "space_group": "Pbcm", "property": "lattice thermal conductivity", "of": {"temperature_K": 300}, "method": {"name": "harmonic phonons by finite displacements in r²SCAN", "program": "Our DFT code for the forces and phonopy 4.13 for the interpolation, with our own scripts for the force constants and sums", "known_error": "In our tests of r²SCAN, 11 of 136 crystals with a measured structure had an imaginary mode, and in 7 crystals whose lowest mode was at 20i to 73i cm⁻¹, VASP's lay within 9 cm⁻¹ of it."}, "notes": ["Wavevectors q are in the reciprocal axes of the conventional cell.", "The remaining notes are on the crystal's structure and ground state.", "r²SCAN puts Cu's and Ag's filled d levels too high, so such a compound's gap is typically 0.8 to 1.5 eV too narrow, and can close."], "structure": {"cell": {"a": 4.145, "b": 20.187, "c": 5.22}, "sites": [["Ag", "4d", 0.1274, 0.0171, 0.25], ["V", "4d", 0.0517, 0.6927, 0.25], ["Se", "4d", 0.3077, 0.3791, 0.25], ["O", "4c", 0.0403, 0.25, 0], ["O", "4d", 0.3882, 0.4607, 0.25], ["O", "4d", 0.4358, 0.6876, 0.25], ["O", "8e", 0.0384, 0.1196, 0.0046]], "relaxed_in": "r²SCAN", "starting_structure": "a calculated one from the Materials Project"}, "values": {"conductivity_W_per_m_K": null}, "ground_state": {"method": "r²SCAN", "program": "our DFT code", "energy_above_hull_meV_per_atom": 0, "magnetic_order": "none"}, "notes_on_the_results": {"notes": ["No conductivity was calculated, since the Boltzmann equation needs every phonon to be real.", "There are imaginary modes at 4 of the 8 wavevectors that were calculated. The lowest calculated mode is 194i cm⁻¹ at q = (1/2, 0, 0). It has 67% of its kinetic energy on O and 33% on V, and moves the atoms mostly along c. O moves furthest. So the crystal would distort at 0 K, unless zero-point motion prevents it. Heat can make such a structure stable, which harmonic phonons can't show."]}, "run_times": {"this_property": ["Our DFT code, r²SCAN single point, 124 runs: from 39 s (32 atoms, 160 k-points) to 3.8 min (64 atoms, 80 k-points) on 16 vCPUs, summing to 3.8 h.", "Our DFT code, r²SCAN DFPT permittivity and Born charges with their ground state (32 atoms, 96 k-points, further k-points of its own for the field's response): 2.5 min on 16 vCPUs (AMD EPYC).", "phonopy, phonon spectrum and thermal properties from given force constants (32 atoms): 7 s on 4 vCPUs (AMD EPYC).", "phonopy, phonon density of states from given force constants (32 atoms): 3 s on 4 vCPUs (AMD EPYC).", "Together these used 62 vCPU-hours."]}}